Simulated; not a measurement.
{"formula": "LuAuSn", "space_group": "F-43m", "property": "refractive index and optical absorption", "method": {"name": "r²SCAN by independent particles, moved to HSE06's gap, without excitons, local fields, phonons or spin–orbit coupling", "program": "dft", "known_error": "In our test on PbTe, whose gap spin–orbit coupling nearly closes, this method falsely made it a solar cell of 28% efficiency."}, "notes": ["The remaining notes are on the crystal's structure and ground state.", "In an intermetallic compound, boride, carbide or silicide of a transition metal, the gap in r²SCAN can be too wide as well as too narrow."], "caution": "Some of these results are doubtful; see the notes after them.", "structure": {"cell": {"a": 6.603}, "sites": [["Lu", "4a", 0, 0, 0], ["Au", "4c", 0.25, 0.25, 0.25], ["Sn", "4b", 0.5, 0.5, 0.5]], "relaxed_in": "r²SCAN", "starting_structure": "a measured one from the Crystallography Open Database"}, "values": {"refractive_index_at_long_wavelengths": 4.2, "electronic_permittivity": 17.6, "refractive_index_at_589_nm": 5.6, "abbe_number": null, "onset_of_direct_absorption_at_1_per_μm_eV": 1.37, "onset_above_band_gap_eV": 1.24, "onset_of_direct_absorption_at_10_per_μm_eV": 1.62, "direct_absorption_at_589_nm_per_μm": 47, "efficiency_of_an_ideal_solar_cell_0.5_μm_thick_by_direct_absorption_percent": 0.1}, "ground_state": {"method": "r²SCAN", "program": "dft", "energy_above_hull_meV_per_atom": 0, "magnetic_order": "none"}, "notes_on_the_results": {"notes": ["Spin–orbit coupling takes much of HSE06's gap, so this spectrum, which lacks it, may be far from the real one.", "Every transition is moved up by 0.31 eV, which makes the least direct gap 1.34 eV, as in HSE06. The band gap in HSE06 is 0.13 eV, and without phonons nothing is absorbed between the two.", "The transition across r²SCAN's least direct gap, at Γ, is allowed: its Kane energy 2|p|²/m is 9.85 eV, as a mean over polarisations. That is summed over the 3 transitions within about 0.03 eV of the lowest.", "Up to 8 eV, the mean ε₂, smoothed, has peaks of 26 at 2.4 eV, 17 at 4.4 eV and 9.2 at 5.6 eV.", "Light of 589 nm lies above the direct gap, so the index there is the real part of a complex one, which we haven't tested and which can change fast with the wavelength. The index doesn't rise from 656 nm to 486, where it is 5.72 and 4.52, so it has no Abbe number.", "Sunlight (AM1.5G) offers 69.0 mA/cm² above the band gap of 0.13 eV, of which a film 500 nm thick on a mirror, with no reflection at its front, absorbs 34.0 by direct transitions. With only the radiative loss of a perfect absorber with that gap, a film's efficiency would be 0.1%. With so indirect a gap a real film also absorbs with a phonon's help, as silicon does, and could be far more efficient.", "Spin–orbit coupling, which is left out, leaves little or no band gap, and may move the onsets too. A solar cell's efficiency could be far from this one.", "The onsets share the error of HSE06's gap. In our tests on 27 semiconductors to which it gave under 1 eV, HSE06 missed the measured gap by 0.2 eV on average."]}, "run_times": {"this_property": ["HSE06 single point with band energies (3 atoms, 6×6×6 k-mesh, bands at 1 k-point): 17 s on 16 vCPUs (AMD EPYC).", "r²SCAN single point with independent-particle optics, 2 runs (3 atoms, 9×9×9 k-mesh): 9 s (1 k-point for the optics, 11 empty bands) and 37 s (20 empty bands) on 4 vCPUs (AMD EPYC).", "Together these used 7.6 vCPU-minutes."]}}